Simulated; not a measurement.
{"formula": "SrMnOSe", "space_group": "P2_1/m", "property": "magnetic ordering temperature, exchange couplings and magnons", "method": {"name": "r²SCAN fit to collinear orders' energies, with a classical Monte Carlo", "program": "The DFT code and UppASD 6.0.2", "known_error": "On insulators in our tests, it came within a quarter of the measured ordering temperature for 8 of 17, and was mostly too high."}, "notes": ["These values belong to the calculated collinear order, which may well not be the real one, and another order would have others.", "The couplings are from the energies of collinear orders, with the relaxed crystal held. 19 runs were made, in cells of up to 32 atoms. The k-meshes have 12 to 24 points.", "The magnons are from linear spin-wave theory without anisotropy.", "The Curie–Weiss temperature is much rougher than an ordering temperature, and can have the wrong sign where couplings compete.", "A coupling's neighbours are the number of such pairs that an atom of its first site has, on average.", "With the same couplings, quantum spins S would have mean-field and Curie–Weiss temperatures (S + 1)/S times as large as these classical ones.", "For Cr, Mn, Fe and Ni, r²SCAN's couplings are about 1.2 to 2.2 times too strong (judging by Alaei et al., arXiv:2504.15764). Classical spins order too low, which partly hides that in the temperature.", "The remaining notes are on the crystal's structure and ground state.", "r²SCAN can choose the wrong magnetic order, or give one to a crystal that really has none."], "caution": "The crystal's structure or ground state is in some doubt; see the notes after the results.", "structure": {"cell": {"a": 6.951, "b": 4.144, "c": 7.058, "beta": 118.63}, "sites": [["Sr", "2e", 0.1257, 0.25, 0.3666], ["Mn", "2e", 0.5602, 0.25, 0.1704], ["O", "2e", 0.8167, 0.25, 0.4401], ["Se", "2e", 0.6797, 0.25, 0.8797]], "relaxed_in": "r²SCAN", "starting_structure": "a calculated one from the Open Quantum Materials Database"}, "values": {"neel_temperature_K": 85, "mean_field_temperature_K": 711, "curie_weiss_temperature_K": -1050, "model_keeps_the_order": true, "magnon_bandwidth_meV": 56, "fastest_magnon_speed_km_per_s": 14, "slowest_magnon_speed_km_per_s": 6.1, "mean_spins_with_what_they_induce_μB": {"Mn": 5.0}, "chief_couplings": [{"pair": "Mn–Mn", "distance_Å": 2.97, "neighbours": 2, "spins": "opposed", "J_meV": -112.4}, {"pair": "Mn–Mn", "distance_Å": 4.14, "neighbours": 2, "spins": "parallel", "J_meV": -22.2}, {"pair": "Mn–Mn", "distance_Å": 5.51, "neighbours": 2, "spins": "opposed", "J_meV": -0.8}, {"pair": "Mn–Mn", "distance_Å": 7.26, "neighbours": 2, "spins": "opposed", "J_meV": -1.0}]}, "ground_state": {"method": "r²SCAN", "program": "dft", "energy_above_hull_meV_per_atom": 70, "magnetic_order": "antiferromagnetic"}, "notes_on_the_results": {"notes": ["They are fitted to E = −Σ J e·e over pairs of unit vectors, so a positive J favours parallel spins. There are 8 couplings, out to 7.3 Å, which take in those of longer bonds. Of the couplings, 4 are too small to tell from none, and taken as none. The fit has no separate term for one bond within that reach. The fit misses the energies by 0.91 meV per spin, where those energies span 230 meV per spin.", "All of one atom's couplings add up to: Mn +184 meV. In such a sum each counts as positive where it favours this order. In the model, parallel spins lie 228 meV per spin above this order, with the structure held.", "In the model this order is stable against every small turn, so no spiral, canting or other order lies lower.", "The remaining notes are on the crystal's structure and ground state.", "The crystal's relaxation began in space group P4/nmm with 8 atoms in the primitive cell, and didn't keep that symmetry.", "The pattern of the opposed spins is in doubt, since the order that was lowest in rougher runs seems to lack a change of structure by which the ground state gained.", "Without a U, the gap in r²SCAN of a compound with moments on an open d shell can be several times too narrow."]}, "run_times": {"this_property": ["r²SCAN single point, 4 runs (16 atoms, 24 k-points, spin-polarised): 15 to 22 s each on 4 vCPUs (AMD EPYC), summing to 72 s.", "r²SCAN single point, 15 runs (32 atoms, spin-polarised): from 11 s (15 k-points) to 17 s (18 k-points) on 16 vCPUs (AMD EPYC), summing to 3.2 min.", "UppASD, classical Heisenberg Monte Carlo temperature scan with the model's ground state and spin waves (4 spins and 16 couplings per cell, supercells of some thousands of spins): 19 s on 16 vCPUs (AMD EPYC).", "Together these used 61 vCPU-minutes."]}}